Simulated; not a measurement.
{"formula": "Sr2La2In3", "space_group": "R-3m", "property": "relaxed structure and formation energy", "method": {"name": "r²SCAN", "program": "dft", "known_error": "On alloys and other crystals with few anions or none in our tests, it missed measured formation enthalpies by 0.05 eV per atom and volumes by 1.5% on average. Its competing phases and elements may have used any of our builds. Put on one zero, their energies agreed within 0.13 meV per atom in nine of ten, but about one magnetic run in fifty ended in another state."}, "notes": ["A learned potential took the relaxation's first steps, and DFT finished it. No distortion of lower symmetry was looked for, except any that an order of spins or orbitals brings, so the crystal may be unstable against one.", "The hull is built from a list of measured and predicted phases of these elements, in the same method. Most of those were relaxed by a learned potential and then loosely by DFT, which in a few left the potential's cell as it was.", "The states at the Fermi level are averaged over about 0.1 eV.", "A label such as In1 counts that element's sites, in the structure's order.", "The formation energy is relative to fcc Sr (ferromagnetic in r²SCAN, unlike the real metal; the moments lower that metal by about 8 meV per Sr atom), double hcp La and tetragonal In.", "Our list of phases has no other structure of this formula, so none was compared."], "values": {"formation_energy_eV_per_atom": -0.478, "energy_above_hull_meV_per_atom": 83, "cohesive_energy_eV_per_atom": 3.14, "band_gap_eV": 0.0, "states_at_fermi_level_per_eV_per_atom": 0.77, "unenhanced_sommerfeld_coefficient_mJ_per_K2_per_mol_of_atoms": 1.83, "density_g_per_cm3": 5.28, "volume_Å3_per_atom": 35.86, "magnetic_order": "none", "dimensions_of_bonding": 3, "is_polar": false, "nearest_neighbours_Å": {"La–In": 3.36, "Sr–In": 3.49}, "neighbours": {"Sr": "5 In (3 at 3.49, 1 at 3.53 and 1 at 3.60 Å), 3 Sr at 3.88 Å and 3 La at 3.97 Å", "La": "7 In (3 at 3.36, 3 at 3.45 and 1 at 3.50 Å) and 3 Sr at 3.97 Å", "In1": "6 La at 3.45 Å and 2 Sr at 3.60 Å", "In2": "4 La (3 at 3.36 and 1 at 3.50 Å) and 4 Sr (3 at 3.49 and 1 at 3.53 Å)"}, "shortest_distances_of_other_pairs_Å": {"In–In": 3.91}, "lowest_mixture_of_other_formulas": [{"formula": "LaIn", "space_group": "I4/mmm", "share_of_atoms": 0.571, "formation_energy_eV_per_atom": -0.66, "structure_is_from": "our own calculations"}, {"formula": "Sr28In11", "space_group": "Imm2", "share_of_atoms": 0.242, "formation_energy_eV_per_atom": -0.388, "structure_is_from": "the Materials Project"}, {"formula": "Sr3In2", "space_group": "C2/c", "share_of_atoms": 0.186, "formation_energy_eV_per_atom": -0.484, "structure_is_by_analogy": true}], "energy_above_that_mixture_meV_per_atom": 83}, "structure": {"cell": {"a": 5.563, "c": 28.098}, "sites": [["Sr", "6c", 0, 0, 0.128], ["La", "6c", 0, 0, 0.3782], ["In", "3a", 0, 0, 0], ["In", "6c", 0, 0, 0.2538]], "relaxed_in": "r²SCAN", "before_relaxation": {"source": "a calculated one from the Alexandria database", "space_group": "R-3m", "cell": {"a": 5.576, "c": 28.046}, "sites": [["Sr", "6c", 0, 0, 0.1281], ["La", "6c", 0, 0, 0.3784], ["In", "3a", 0, 0, 0], ["In", "6c", 0, 0, 0.2551]]}}, "notes_on_the_results": {"notes": ["No lower state came from starting with parallel or opposed spins."]}, "run_times": {"relaxation_and_ground_state": ["The learned potential PET-MAD, first guess at the structure, which DFT may not use (7 atoms): 13 s on 4 vCPUs (AMD EPYC).", "r²SCAN single point, 6 runs (7 atoms): from 10 s (200 k-points, light settings) to 34 s (196 k-points, spin-polarised, light settings) on 4 vCPUs (Intel Xeon), summing to 2.1 min.", "r²SCAN single point, 4 runs (14 atoms, spin-polarised, light settings): from 9 s (98 k-points) to 72 s (100 k-points) on 16 vCPUs (Intel Xeon), summing to 2.5 min.", "r²SCAN relaxation, 2 runs (7 atoms): 12 s (196 k-points, 5 steps) and 16 s (392 k-points, 4 steps) on 16 vCPUs (Intel Xeon).", "r²SCAN single point with band energies (7 atoms, 196 k-points, bands at 98 k-points): 31 s on 4 vCPUs (Intel Xeon).", "Together these used 59 vCPU-minutes."]}}